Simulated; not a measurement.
{"formula": "In2Se2S", "space_group": "C2/m", "property": "point defect", "of": {"defect": "S vacancy"}, "method": {"name": "HSE06 supercell at one k-point, with the atoms held where r²SCAN+rVV10 left them after a search in PBEsol, and corrected for its size", "program": "VASP 6.6.1, with our DFT code for the band gap and the permittivities, and pydefect 0.10.1 for the correction", "known_error": "Seven anion vacancies' levels were 0.5 eV from measured ones on average."}, "notes": ["Charges from +2 to 0 were calculated, in a supercell of 50 atoms whose images lie 10.4 Å apart. There, at one mean-value k-point, away from Γ, VASP relaxed eight defect structures with PBEsol, and then, with r²SCAN+rVV10, the best at each charge that the defect held. A relaxation stops, often at its first step in the second functional, once it is predicted to gain under 4 meV more in the first or 8 meV in the second, and that gain is counted. One that runs out of steps may have up to 50 meV left. The size correction (after Kumagai and Oba) uses a static permittivity of 8.2 to 15.2 by axis.", "Only the nearest neighbours are listed, so longer bonds may be left out.", "The remaining notes are on the crystal's structure and ground state.", "The gap in r²SCAN+rVV10 is typically 20 to 30% too narrow, by our tests."], "caution": "Some of these results are doubtful; see the notes after them.", "structure": {"cell": {"a": 20.118, "b": 3.967, "c": 6.797, "beta": 88.14}, "sites": [["In", "4i", 0.1189, 0, 0.4444], ["In", "4i", 0.3357, 0, -0.0011], ["Se", "4i", 0.1009, 0, 0.8141], ["Se", "4i", 0.4396, 0, 0.7226], ["S", "4i", 0.2209, 0, 0.2099]], "relaxed_in": "r²SCAN+rVV10", "starting_structure": "a calculated one from the Alexandria database"}, "values": {"host_band_gap_eV": 1.99, "stable_charges": [2, 0], "further_charges_may_be_stable": true, "transition_levels": [{"charges": "+2/0", "above_valence_band_eV": 1.06, "below_conduction_band_eV": 0.93}]}, "ground_state": {"method": "r²SCAN+rVV10", "program": "our DFT code", "energy_above_hull_meV_per_atom": 45, "magnetic_order": "none"}, "notes_on_the_results": {"notes": ["The perfect crystal gains by a distortion that a defect or a carrier set off in another calculation, so it is probably unstable at 0 K, and these numbers are for the undistorted form.", "VASP then ran HSE06 on four of the defect's structures and on the perfect cell, with the atoms held. Those are the states that were stable in r²SCAN or might become so, and the hybrid hasn't tested any other charge. The valence-band top is the perfect cell's highest level, moved by r²SCAN's step from its k-point to the true top, and the gap of 2.0 eV is HSE06's by our DFT code.", "As the Fermi level rises through the gap, the defect's charge goes from +2 to 0. (+2/0) lies 1.06 eV above the valence-band top and 0.93 eV below the conduction-band bottom. It takes more than one electron at once (negative U), and there the charge +1 lies 0.75 eV higher. No negative state was found to be stable in the gap.", "Counting from the valence-band top, the study from r²SCAN+rVV10's energies, in the same gap, has (+2/0) at 0.96 eV.", "At a charge of +2, its 4 nearest In (at first 2.56 to 2.71 Å away) move by 0.3 to 0.6 Å outwards. At a charge of 0, one In atom nearby moves 1.2 Å towards the site, and then has 3 Se at 2.66 to 2.73 Å and 1 In at 3.01 Å, while one other In atom moves 1.1 Å towards the site.", "At a charge of +2 at least one starting structure didn't settle, or rearranged the whole cell, and is left out. No run was made at a negative charge, since the search stops where PBEsol shows no level of the defect's own for more electrons, so such a state isn't ruled out.", "The remaining notes are on the crystal's structure and ground state.", "The crystal's relaxation moved far from the starting structure."]}, "run_times": {"this_property": ["Our DFT code, r²SCAN single point, 2 runs (10 atoms): 8 s (36 k-points) and 16 s (144 k-points) on 4 vCPUs (AMD EPYC).", "Our DFT code, r²SCAN single point with band energies (10 atoms, 36 k-points, bands at 99 k-points): 9 s on 16 vCPUs (AMD EPYC).", "Our DFT code, r²SCAN single point with band energies, 2 runs (10 atoms, 36 k-points): 8 s (bands at 15 k-points) and 17 s (bands at 59 k-points) on 4 vCPUs (AMD EPYC).", "Our DFT code, HSE06 single point with band energies (10 atoms, 36 k-points, bands at 6 k-points): 94 s on 16 vCPUs (Intel Xeon).", "Our DFT code, r²SCAN single point with band energies (10 atoms, 100 k-points, bands at 4 k-points): 13 s on 4 vCPUs (Intel Xeon).", "Our DFT code, r²SCAN DFPT Γ-point phonons, permittivity and Born charges with their ground state (10 atoms, 60 k-points, 240-point k-mesh for the density and further k-points of its own for the field's response): 96 s on 16 vCPUs (Intel Xeon).", "pydefect, finite-size charge corrections, 16 runs: 2 to 5 s each on 4 vCPUs, summing to 49 s.", "Its runs, timed or not, include those on the perfect crystal, and the semilocal search for the defect's structures."]}}